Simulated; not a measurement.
{"formula": "TiPd5Al", "space_group": "P4/mmm", "property": "optical response and colour of a metal", "method": {"name": "r²SCAN", "program": "dft", "known_error": "In our tests on 21 metals, its reflectance near 633 nm missed the measured one by 4 percentage points in the median, but by 19 to 28 in copper, TiN and AuAl₂, and in an earlier test by 38 in VN."}, "notes": ["The spectrum is that of independent particles, without local fields or spin–orbit coupling. The free electrons' damping isn't calculated, but taken as 0.1 eV. The transitions between bands are smeared by 0.1 eV, and their lifetimes, which would smooth peaks and dips, are left out.", "A reflectance is a flat surface's at normal incidence, and the colour is that of its mirror reflection in daylight. They and ε are means over polarisations. The film is free-standing and has that mean ε, and the sunlight is AM1.5G. The sphere is far smaller than the wavelength, and a value for a range is a mean over photon energy.", "The lowest plasmon is taken as the first energy at which ε₁ rises through zero with an ε₂ under 2, or under 5 if that zero is sharp. The strongest peak of energy loss can lie far higher. Over 8 eV ε₁ often grazes zero, so the plasmon can be many eV wide, and another zero could have counted. Its energy hasn't been tested against measurement."], "structure": {"cell": {"a": 3.963, "c": 6.824}, "sites": [["Ti", "1a", 0, 0, 0], ["Pd", "1c", 0.5, 0.5, 0], ["Pd", "4i", 0, 0.5, 0.2782], ["Al", "1d", 0.5, 0.5, 0.5]], "relaxed_in": "r²SCAN", "starting_structure": "a calculated one from the Alexandria database"}, "values": {"unscreened_plasma_energy_of_free_electrons_eV": 3.8, "least_unscreened_plasma_energy_over_polarisations_eV": 3.18, "polarisation_of_plasmon_and_onset": "across c", "lowest_plasmon_eV": 9.1, "interband_onset_eV": null, "reflectance_percent": {"450 nm": 69, "550 nm": 66, "633 nm": 61, "650 nm": 61}, "permittivity_at_633_nm": {"ε1": 17, "ε2": 41}, "interband_ε2": {"0.5 eV": 3.6, "0.75 eV": 10, "1 eV": 13, "1.25 eV": 20, "1.5 eV": 29, "2 eV": 42, "3 eV": 19, "5 eV": 6.1}, "colour_CIELAB": {"L*": 85, "a*": -2, "b*": -3, "C*": 3}, "sunlight_absorbed_by_an_opaque_piece_percent": 41, "daylight_through_a_10_nm_film_percent": 8, "width_of_hyperbolic_range_eV": 0.0, "absorption_of_a_small_sphere_in_water_um2_per_um3": {"400 to 700 nm": 8.1, "700 to 1350 nm": 2.1}, "mean_interband_ε2_from_800_to_2500_nm": 15}, "ground_state": {"method": "r²SCAN", "program": "dft", "energy_above_hull_meV_per_atom": 48, "magnetic_order": "none"}, "notes_on_the_results": {"notes": ["The free electrons' plasma energy is 3.80 eV (4.1 across c and 3.2 along c). The plasmon is given for light polarised across c, where the crystal conducts best. That polarisation's ε₁ first rises through zero at 0.66 eV, but with an ε₂ of 11 that is too damped to count as a plasmon. The lowest zero that is sharp, or has little loss, is the plasmon at 9.10 eV.", "Up to 8 eV, the mean ε₂ of the transitions between bands has a local peak of 48 at 2.1 eV. For light polarised across c, the ε₂ of the transitions between bands is already over 1 at 0.3 eV, the lowest energy that is looked at, so no onset is given. A clear window, in which it stays under 1 just above the plasmon, is looked for only where the plasmon lies under 5 eV.", "Between 0.5 and 5 eV, a small sphere of it in water absorbs with its most prominent peak at 0.63 eV, where its cross-section for each volume is 4.8 μm² per μm³ and ε is −3.6 + 11i for the polarisation that absorbs most. By 5 eV that cross-section has risen further, to 88. The sphere's plasmon needs ε₁ near −3.5 and a small ε₂.", "From 2.20 eV to 2.40 eV, ε₁ is negative for one polarisation and positive for another, and that is the widest of several such stretches. But to count as hyperbolic it has to be larger in size than ε₂ in both, and no such range is 0.05 eV wide. Within that stretch it comes nearest at 2.32 eV, where ε is −4.9 + 42i across c and 1.9 + 39i along c."]}, "run_times": {"this_property": ["r²SCAN single point with independent-particle optics (7 atoms, 576 k-points, 116 bands, k·p interpolation between the k-points): 2.1 min on 4 vCPUs (Intel Xeon)."]}}